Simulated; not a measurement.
{"formula": "C10H12N2O11S2U", "space_group": "P-1", "property": "band gap", "method": {"name": "HSE06, without phonons or spin–orbit coupling, but for the values that name the coupling", "program": "dft", "known_error": ""}, "notes": ["The change that spin–orbit coupling makes to the gap is from HSE06 made self-consistent with it.", "HSE06's band edges weren't searched for again with the coupling, so its gap with that may really be narrower.", "Coordinates of k are in the reciprocal axes of the conventional cell."], "caution": "The crystal's structure or ground state is in some doubt; see the notes after the results.", "structure": {"cell": {"a": 6.93, "b": 7.541, "c": 15.882, "alpha": 78.73, "beta": 80.27, "gamma": 80.47}, "sites": [["N", "2i", 0.0329, 0.2194, 0.4827], ["N", "2i", 0.2155, 0.5615, 0.1058], ["H", "2i", 0.0071, 0.1292, 0.3011], ["H", "2i", 0.049, 0.5385, 0.8813], ["H", "2i", 0.0694, 0.1762, 0.4206], ["H", "2i", 0.1518, 0.4725, 0.7305], ["H", "2i", 0.2321, 0.1462, 0.2991], ["H", "2i", 0.248, 0.2344, 0.6529], ["H", "2i", 0.2489, 0.5333, 0.0441], ["H", "2i", 0.2605, 0.7117, 0.5353], ["H", "2i", 0.3234, 0.1521, 0.5037], ["H", "2i", 0.3607, 0.617, 0.3888], ["H", "2i", 0.3988, 0.7452, 0.2432], ["H", "2i", 0.4785, 0.6658, 0.0948], ["U", "2i", 0.3293, 0.8863, 0.8646], ["C", "2i", 0.0115, 0.439, 0.7664], ["C", "2i", 0.0421, 0.5215, 0.1511], ["C", "2i", 0.0635, 0.6853, 0.3566], ["C", "2i", 0.117, 0.6412, 0.2686], ["C", "2i", 0.1322, 0.2528, 0.6128], ["C", "2i", 0.1563, 0.719, 0.4905], ["C", "2i", 0.1765, 0.2046, 0.5316], ["C", "2i", 0.209, 0.6699, 0.4099], ["C", "2i", 0.2961, 0.6808, 0.2192], ["C", "2i", 0.3425, 0.6398, 0.1368], ["O", "2i", 0.0157, 0.0632, 0.1076], ["O", "2i", 0.1167, 0.0985, 0.3354], ["O", "2i", 0.1696, 0.2968, 0.0007], ["O", "2i", 0.2149, 0.816, 0.7406], ["O", "2i", 0.2811, 0.9734, 1.0001], ["O", "2i", 0.329, 0.1149, 0.8083], ["O", "2i", 0.3297, 0.6568, 0.9221], ["O", "2i", 0.3431, 0.1112, 0.1151], ["O", "2i", 0.4133, 0.5788, 0.6666], ["O", "2i", 0.4448, 0.8959, 0.6081], ["O", "2i", 0.4464, 0.2393, 0.2523], ["S", "2i", 0.2011, 0.1181, 0.0537], ["S", "2i", 0.4097, 0.7604, 0.6856]], "relaxed_in": "r²SCAN+rVV10", "starting_structure": "a measured one from the Crystallography Open Database"}, "values": {"band_gap_eV": 4.12, "gap_type": "indirect, but nearly direct", "valence_top_at": "zone-boundary point k = (0, 0.5, 0.5)", "conduction_bottom_at": "zone-boundary point k = (0.5, 0, 0.5)", "least_direct_gap_eV": 4.14, "least_direct_gap_at": "zone-boundary point k = (0.5, 0, 0.5)", "band_gap_with_spin_orbit_eV": 3.91, "gap_type_with_spin_orbit": "direct, or nearly so", "least_direct_gap_with_spin_orbit_eV": 3.91}, "ground_state": {"method": "r²SCAN+rVV10", "program": "dft", "energy_above_hull_meV_per_atom": 155, "band_gap_eV": 2.47, "band_gap_with_spin_orbit_eV": 2.18, "magnetic_order": "none"}, "notes_on_the_results": {"notes": ["A uranyl group also absorbs light from about 2.5 eV (Skrodzki et al., 2018, Sci. Rep. 8, 11629), by an excitation within the group, which a band gap leaves out.", "The remaining notes are on the crystal's structure and ground state.", "The ground state's band edges weren't searched for again with spin–orbit coupling, so its gap with that may be too wide."]}, "run_times": {"this_property": ["HSE06 single point with band energies, 2 runs (76 atoms): 5.1 min (9 k-points, bands at 2 k-points) and 8.8 min (12 k-points, bands at 6 k-points) on 32 vCPUs (AMD EPYC).", "HSE06+SOC single point with band energies (76 atoms, 9 k-points, bands at 2 k-points): 46 min on 32 vCPUs (Intel Xeon).", "Together these used 32 vCPU-hours."]}}